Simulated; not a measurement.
{"formula": "LaN", "space_group": "Fm-3m", "property": "relaxed structure and ground state", "method": {"name": "vdW-DF-cx", "program": "VASP 6.6.1", "in_general": "The crystal is relaxed with density functional theory in VASP, a plane-wave PAW code, using vdW-DF-cx, a nonlocal van der Waals functional, with spin. DFT starts from a learned potential's guess (PET-MAD or PET-OMat) where that lies near the starting structure, and from the starting structure too where the guess goes far. A few collinear magnetic orders are tried wherever a moment survives, and the relaxation keeps the starting symmetry unless such an order lowers it. All this is at 0 K, for perfectly ordered crystals, without zero-point energy, spin–orbit coupling or a Hubbard U. VASP gives the energies, forces and stresses, and our own optimiser moves the atoms and the cell, with the stress corrected for the finite cutoff."}, "values": {"volume_Å3_per_atom": 18.19, "density_g_per_cm3": 6.98, "formation_energy_eV_per_atom": -1.459, "band_gap_eV": 0.0, "magnetic_order": "none"}, "structure": {"cell": {"a": 5.26}, "sites": [["La", "4a", 0, 0, 0], ["N", "4b", 0.5, 0.5, 0.5]], "relaxed_in": "vdW-DF-cx", "starting_structure": "a measured one from the Crystallography Open Database", "before_relaxation": {"space_group": "Fm-3m", "cell": {"a": 5.29}, "sites": [["La", "4a", 0, 0, 0], ["N", "4b", 0.5, 0.5, 0.5]]}}, "measured": ["Measured at an unlisted temperature: a = 5.290 Å (Monatshefte für Chemie 111, 1185, 1980; COD 1537959). The relaxed volume is 1.7% smaller."], "notes_on_the_results": {"notes": ["Relaxed LaN: space group Fm-3m, 2 atoms in the primitive cell, 18.19 Å³ per atom, 6.98 g/cm³", "Neighbours: La has 6 N at 2.63 Å and 12 La at 3.72 Å [LaN₆ octahedron]. N has 6 La at 2.63 Å.", "Formation energy: −1.459 eV per atom, from double hcp La (space group P6_3/mmc) and N₂ molecules.", "Magnetism: no moments. No lower state came from starting with parallel spins.", "Band gap (vdW-DF-cx): none, as the valence and conduction bands overlap, by at least 0.14 eV. The density of states at the Fermi level, averaged over about 0.1 eV, is 0.10 per eV per atom."]}, "run_times": {"this_calculation": ["VASP, vdW-DF-cx single point, 3 runs (2 atoms, light settings): from 13 s (10×10×10 k-mesh) to 20 s (10×10×10 k-mesh, spin-polarised) on 16 vCPUs, summing to 47 s.", "The learned potential PET-OMat, finite-difference Hessian to precondition DFT's relaxation, 2 runs (2 atoms): 8 to 9 s each on 4 vCPUs (Intel Xeon).", "VASP, vdW-DF-cx relaxation, 2 runs (2 atoms, 3 steps): 46 s (14×14×14 k-mesh) and 54 s (11×11×11 k-mesh) on 16 vCPUs.", "VASP, vdW-DF-cx single point with band energies (2 atoms, 11×11×11 k-mesh, bands at 451 k-points): 35 s on 16 vCPUs (Intel Xeon).", "Together these used 50 vCPU-minutes."]}}